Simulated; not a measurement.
{"material": "amorphous SiO₂/largely crystalline HfO₂ with an oxide layer of Gd, at 3.6×10¹⁴ cations/cm²", "family": "thinner and thicker dipole layers between amorphous silica and largely crystalline hafnia", "design": {"dopant": "Gd", "codopant": null, "share": 50, "cations": 4}, "added_cations_1e14_per_cm2": {"Gd": 3.63}, "method": "Learned potentials made this structure. NEP89 quenched the two films, and PET-MAD relaxed them, and then, with every mass set to 25 u, melted the middle of the stack at 5000 K, held it at 3200 K for 4.5 ps, cooled it to 1400 K in 9 ps and then to 100 K, and relaxed it. r²SCAN in VASP at 420 eV (PAW, Γ point, dipole correction) then relaxed it for up to 12 steps, towards 0.12 eV/Å. Atoms tagged 0 stayed where the potentials put them, and those tagged 2 moved as one body. A threshold shift is the vacuum step of a blank, which is the same stack with a layer of HfO₂, less this stack's. The learned potential is poor for open 4f shells, so it melted Y in place of Gd, and only the DFT relaxation tells the two apart. There Gd is trivalent, with its 4f electrons held in the core, so their levels are left out of the gap. Our DFT code has no PAW file of Eu, Gd or Yb with 4f in the core, so VASP calculated these cells. The undoped ones are our DFT code's. The blank's layer has as many cations as this one. What HSE06 adds to the blank is taken from a blank with eight. No cell was tested for whether bonds still join the silica to the hafnia.", "check_against_measurements": "At this dose the method failed its check. With La, Al and Y, mean shifts from the blank were 0.165 V off, where predicting no shift gives 0.166, though the three came out in the measured order. From the stack with no layer, which wasn't the check's zero, they were 0.05 V off. The measured values were interpolated or scaled from other doses, and the other elements and quantities are unchecked at this one. Measured with Gd alone, in other stacks: about −0.35 V from a cap of unknown dose, though +0.11 V without the gate's silicon overlayer (Caraveo-Frescas et al., Applied Physics Letters, 2012).", "limits": "There is no silicon channel, gate metal or fixed charge, and the layer was put at the interface by hand. The potentials have no explicit long-range electrostatics. PET-MAD's energies favour large dipoles more than r²SCAN's do, so it probably exaggerates differences between layers. The slab's free faces can set its gap. The melt's height is fixed by an assumed volume for each oxide, which the added thickness mostly repeats.", "note": "This is one small glass. Its step scatters from glass to glass by 0.6 to 1.2 V, depending on the layer, so only the mean of many is a prediction. A state's shares are of its weight inside VASP's PAW spheres, and another division would give other shares.", "zero_of_the_shifts": "The blank only adds HfO₂ to HfO₂, which should shift nothing, yet its vacuum step lies 0.21 ± 0.05 V from that of the stack with no layer, for an unknown cause. So the zero of these shifts is unsure by about that much, and those from the blank were mostly more negative than the measured ones.", "threshold_shift_of_all_cells_V": {"mean": -0.266, "standard_error": 0.08, "cells": 127, "mean_from_the_stack_with_no_layer": -0.051}, "r2SCAN": {"vacuum_step_hafnia_less_silica_eV": -0.031, "slab_gap_eV": 3.341, "highest_filled_state_shares": {"Si": 0.0, "O": 0.87, "Hf": 0.13, "Gd": 0.0}, "lowest_empty_state_shares": {"Si": 0.42, "O": 0.56, "Hf": 0.0, "Gd": 0.01}, "threshold_shift_V": -0.9, "largest_force_left_eV_per_angstrom": 0.211, "dopants": {"Gd": {"effective_coordination_number": 5.13, "oxygen_bond_angstrom": 2.295, "share_of_its_oxygens_on_Si": 0.56, "share_of_its_oxygens_on_Hf": 0.61}}, "Si_O_Si_bridges": 42, "oxygens_on_one_Si": 11, "O_O_bonds": 0}, "structure_from_the_learned_potentials": {"cell_angstrom": [10.5, 10.5, 28.0], "elements": "Si O Si O O Si Si O Si O O O O Si O Si O O O O Si O Si O O Si Si Si O O O O Si O O Si O O O Si O O O Si O Si O O O O O O O Si Si O O O O O O O Si Si Si O Si O O Si O O O Hf O O O Hf Hf O Hf O O O O O O O O O O Hf O O O Hf O O O Hf O O O O O Hf O O O Hf O Hf O Hf Hf O Hf O O O O O Hf Hf O Hf Hf O O O Hf O Hf Hf O O Hf O O O Hf O Hf Hf O O O Gd O Gd Gd O O Gd", "tags": "0000110001101111111110100001111010101101010011010100110011100000000011001221112122121221222111111121221122212212212212111222111122122112212221111111111111", "positions_angstrom": [[4.75, 7.036, 8.709], [2.42, 5.132, 5.963], [0.911, 1.338, 6.228], [9.968, 1.146, 5.459], [5.465, 0.521, 12.67], [7.379, 5.704, 9.39], [4.015, 5.354, 6.34], [6.361, 6.863, 8.919], [9.177, 10.267, 5.892], [10.361, 8.055, 10.052], [2.396, 0.456, 11.029], [8.077, 5.046, 8.061], [1.156, 3.912, 15.622], [1.647, 0.361, 12.567], [6.654, 4.543, 10.272], [9.53, 7.171, 11.206], [3.348, 4.896, 10.312], [9.386, 7.815, 12.652], [4.227, 0.526, 9.089], [2.156, 9.052, 9.188], [1.999, 4.757, 9.432], [4.184, 5.686, 7.949], [2.979, 10.29, 9.742], [8.884, 2.545, 8.173], [4.571, 6.675, 5.552], [6.017, 2.934, 6.315], [1.333, 4.062, 6.556], [6.703, 0.395, 11.631], [10.47, 5.859, 11.535], [5.125, 5.758, 12.037], [0.172, 1.057, 12.361], [9.097, 10.41, 7.532], [0.186, 4.27, 11.652], [2.568, 8.235, 5.572], [1.5, 9.352, 12.986], [8.727, 3.839, 7.2], [6.058, 7.634, 14.806], [6.582, 1.016, 10.093], [7.56, 3.459, 6.111], [6.245, 4.605, 11.865], [10.188, 4.301, 6.563], [5.825, 3.173, 12.506], [1.618, 2.688, 5.722], [0.97, 7.788, 8.924], [1.503, 6.279, 9.053], [9.476, 1.612, 11.473], [4.386, 8.223, 7.648], [9.427, 3.242, 11.478], [6.209, 0.022, 7.567], [9.605, 0.906, 10.003], [0.701, 8.116, 7.39], [10.209, 9.089, 5.371], [1.069, 3.854, 10.388], [0.076, 4.326, 14.523], [6.171, 10.5, 5.937], [0.667, 1.459, 7.827], [8.332, 6.537, 10.355], [9.207, 3.449, 14.559], [4.101, 7.34, 10.145], [5.818, 1.536, 5.476], [7.659, 10.104, 5.362], [1.819, 3.884, 8.078], [4.148, 8.184, 6.026], [5.887, 1.155, 8.677], [1.2, 8.951, 6.086], [4.926, 4.071, 5.923], [9.696, 1.158, 8.418], [5.078, 9.391, 5.436], [7.552, 4.96, 12.785], [3.756, 6.171, 11.281], [1.77, 10.483, 6.097], [5.759, 2.565, 7.886], [4.561, 5.817, 16.64], [4.383, 2.53, 22.214], [0.383, 9.533, 20.626], [1.823, 5.982, 17.532], [2.549, 1.256, 13.532], [3.741, 9.592, 18.796], [7.049, 7.78, 21.111], [7.441, 2.647, 17.131], [4.385, 6.028, 22.213], [3.24, 0.78, 22.636], [2.942, 9.417, 17.032], [5.682, 7.778, 22.584], [0.121, 9.688, 17.479], [0.385, 6.032, 20.626], [5.633, 9.532, 20.627], [4.66, 7.852, 18.029], [0.43, 4.279, 22.58], [8.159, 2.53, 20.822], [8.161, 6.03, 20.82], [1.289, 8.07, 17.242], [7.934, 0.712, 18.799], [7.34, 4.314, 19.018], [10.418, 2.279, 17.71], [3.613, 5.994, 18.418], [10.093, 5.889, 14.657], [7.692, 9.752, 16.529], [8.489, 4.28, 22.634], [8.474, 6.125, 18.526], [5.63, 2.531, 20.627], [3.241, 7.781, 22.635], [0.848, 4.066, 13.099], [2.671, 0.861, 19.075], [0.38, 2.529, 20.623], [9.634, 2.529, 22.21], [3.238, 4.28, 22.638], [2.272, 7.933, 19.049], [5.68, 4.279, 22.583], [9.637, 9.529, 22.214], [2.374, 7.625, 15.44], [9.634, 6.029, 22.211], [0.433, 0.781, 22.583], [6.044, 4.336, 17.06], [1.798, 4.28, 21.11], [2.911, 9.531, 20.824], [0.931, 4.01, 17.562], [5.633, 6.029, 20.626], [5.032, 10.045, 15.494], [9.805, 4.588, 18.52], [2.389, 3.86, 18.894], [8.491, 0.782, 22.638], [4.385, 9.53, 22.212], [7.048, 0.78, 21.112], [6.441, 4.207, 15.057], [8.824, 9.357, 18.13], [4.328, 8.035, 15.991], [4.767, 4.312, 18.705], [2.908, 2.531, 20.825], [2.912, 6.029, 20.824], [4.045, 2.373, 18.79], [5.681, 0.782, 22.585], [1.797, 0.779, 21.108], [6.496, 0.872, 16.934], [6.773, 1.361, 14.868], [8.16, 9.53, 20.83], [1.8, 7.78, 21.109], [4.781, 2.465, 16.803], [8.491, 7.777, 22.637], [0.432, 7.781, 22.582], [7.047, 4.28, 21.109], [7.602, 7.881, 19.041], [7.429, 2.978, 13.848], [8.78, 2.669, 18.624], [5.168, 0.572, 18.461], [7.197, 9.421, 11.907], [7.494, 5.805, 16.845], [6.787, 9.557, 14.138], [2.647, 6.65, 12.278], [4.42, 1.493, 14.355], [7.73, 6.105, 14.654], [9.798, 7.382, 17.687], [8.005, 1.362, 12.203], [1.095, 7.361, 13.524]]}, "structure_after_r2SCAN": {"cell_angstrom": [10.5, 10.5, 28.0], "elements": "Si O Si O O Si Si O Si O O O O Si O Si O O O O Si O Si O O Si Si Si O O O O Si O O Si O O O Si O O O Si O Si O O O O O O O Si Si O O O O O O O Si Si Si O Si O O Si O O O Hf O O O Hf Hf O Hf O O O O O O O O O O Hf O O O Hf O O O Hf O O O O O Hf O O O Hf O Hf O Hf Hf O Hf O O O O O Hf Hf O Hf Hf O O O Hf O Hf Hf O O Hf O O O Hf O Hf Hf O O O Gd O Gd Gd O O Gd", "tags": "0000110001101111111110100001111010101101010011010100110011100000000011001221112122121221222111111121221122212212212212111222111122122112212221111111111111", "positions_angstrom": [[4.75, 7.036, 8.709], [2.42, 5.132, 5.963], [0.911, 1.338, 6.228], [9.968, 1.146, 5.459], [5.814, 0.286, 12.598], [7.388, 5.708, 9.377], [4.015, 5.354, 6.34], [6.361, 6.863, 8.919], [9.177, 10.267, 5.892], [10.413, 8.039, 10.13], [2.596, 0.317, 11.108], [8.077, 5.046, 8.061], [1.647, 3.865, 15.431], [1.854, 0.332, 12.636], [6.683, 4.504, 10.206], [9.468, 7.21, 11.265], [3.275, 4.788, 10.314], [9.163, 7.771, 12.763], [4.282, 0.51, 9.093], [2.18, 9.04, 9.171], [1.942, 4.767, 9.412], [4.184, 5.686, 7.949], [3.058, 10.231, 9.748], [8.884, 2.545, 8.173], [4.571, 6.675, 5.552], [6.017, 2.934, 6.315], [1.333, 4.062, 6.556], [6.937, 0.274, 11.435], [10.399, 5.904, 11.67], [5.141, 5.536, 12.014], [0.478, 1.185, 12.323], [9.097, 10.41, 7.532], [0.17, 4.321, 11.66], [2.568, 8.235, 5.572], [1.408, 9.368, 13.023], [8.727, 3.839, 7.2], [6.518, 7.611, 14.576], [6.696, 1.109, 10.034], [7.56, 3.459, 6.111], [6.358, 4.484, 11.819], [10.188, 4.301, 6.563], [6.093, 3.014, 12.461], [1.618, 2.688, 5.722], [0.97, 7.788, 8.924], [1.537, 6.298, 9.02], [9.697, 1.563, 11.476], [4.386, 8.223, 7.648], [9.453, 3.189, 11.647], [6.209, 0.022, 7.567], [9.762, 0.913, 9.994], [0.701, 8.116, 7.39], [10.209, 9.089, 5.371], [0.824, 3.97, 10.246], [0.483, 4.248, 14.421], [6.171, 10.5, 5.937], [0.667, 1.459, 7.827], [8.377, 6.537, 10.304], [9.606, 3.392, 14.432], [4.124, 7.247, 10.164], [5.818, 1.536, 5.476], [7.659, 10.104, 5.362], [1.819, 3.884, 8.078], [4.148, 8.184, 6.026], [5.887, 1.155, 8.677], [1.2, 8.951, 6.086], [4.926, 4.071, 5.923], [9.696, 1.158, 8.418], [5.078, 9.391, 5.436], [7.713, 4.93, 12.6], [3.808, 6.034, 11.258], [1.77, 10.483, 6.097], [5.759, 2.565, 7.886], [5.116, 5.762, 16.448], [5.177, 2.456, 21.972], [1.177, 9.46, 20.384], [2.406, 5.906, 17.344], [2.883, 1.073, 13.591], [4.444, 9.522, 18.568], [7.843, 7.706, 20.87], [7.974, 2.557, 16.921], [5.18, 5.955, 21.971], [4.034, 0.707, 22.394], [3.572, 9.337, 16.835], [6.476, 7.705, 22.342], [0.775, 9.63, 17.383], [1.179, 5.958, 20.384], [6.428, 9.459, 20.386], [5.34, 7.803, 17.805], [1.224, 4.206, 22.339], [8.953, 2.456, 20.581], [8.956, 5.956, 20.579], [1.902, 8.009, 17.112], [8.584, 0.638, 18.592], [8.007, 4.247, 18.781], [11.012, 2.224, 17.454], [4.195, 5.887, 18.212], [10.491, 5.805, 14.606], [8.377, 9.694, 16.293], [9.284, 4.206, 22.392], [9.107, 6.058, 18.264], [6.425, 2.457, 20.385], [4.036, 7.707, 22.393], [1.129, 4.064, 12.921], [3.356, 0.787, 18.846], [1.174, 2.455, 20.381], [10.429, 2.455, 21.968], [4.033, 4.207, 22.397], [2.994, 7.824, 18.833], [6.475, 4.205, 22.341], [10.432, 9.455, 21.972], [2.889, 7.581, 15.279], [10.428, 5.955, 21.969], [1.227, 0.707, 22.341], [6.643, 4.261, 16.881], [2.592, 4.206, 20.868], [3.706, 9.457, 20.582], [1.549, 3.934, 17.392], [6.428, 5.956, 20.384], [5.703, 9.982, 15.434], [10.428, 4.52, 18.3], [3.052, 3.826, 18.683], [9.286, 0.708, 22.396], [5.179, 9.457, 21.971], [7.842, 0.706, 20.87], [6.908, 4.127, 14.889], [9.458, 9.298, 17.928], [4.907, 7.959, 15.828], [5.411, 4.236, 18.514], [3.703, 2.457, 20.583], [3.706, 5.955, 20.582], [4.722, 2.288, 18.58], [6.476, 0.708, 22.343], [2.592, 0.706, 20.867], [7.104, 0.731, 16.678], [7.292, 1.295, 14.663], [8.954, 9.457, 20.588], [2.594, 7.706, 20.868], [5.306, 2.388, 16.592], [9.285, 7.704, 22.396], [1.226, 7.708, 22.34], [7.841, 4.206, 20.868], [8.278, 7.809, 18.813], [7.851, 2.922, 13.664], [9.371, 2.596, 18.354], [5.829, 0.504, 18.246], [7.455, 9.291, 11.408], [8.027, 5.749, 16.647], [7.411, 9.452, 13.843], [2.73, 6.589, 12.236], [4.863, 1.389, 14.31], [8.166, 6.089, 14.43], [10.411, 7.315, 17.403], [8.262, 1.127, 12.154], [1.385, 7.336, 13.625]]}, "run_times": ["melt and quench of 2 cells with the learned potential PET-MAD, 64 runs (154 atoms): 1,945 to 4,539 s each on 4 vCPUs (AMD EPYC, Intel Xeon).", "r²SCAN relaxation in VASP, 128 runs (154 atoms): 628 to 22,147 s each on 16 vCPUs (AMD EPYC, Intel Xeon).", "HSE06 single point in VASP, 4 runs (154 atoms): 990 to 1,889 s each on 16 vCPUs (AMD EPYC)."]}